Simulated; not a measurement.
{"property": "core-level binding energies and their shifts (XPS)", "surface": "W(110), with half a layer of O in threefold hollows (2×1)", "species": "What this step leaves on the surface.", "step": "Dissociative adsorption, on W(110), with half a layer of O in threefold hollows (2×1): SiMe₃(NMe₂) dissociates at its bond to NMe₂", "equation": "SiMe₃(NMe₂) → SiMe₃* + NMe₂*", "notation": "A star marks what is bound to the surface. Me is methyl and NMe₂ is dimethylamido.", "molecules": ["SiMe₃(NMe₂), (dimethylamino)trimethylsilane (DMATMS)"], "structure_from": "r²SCAN+rVV10 in our DFT code relaxed it, after a search with a learned potential. In that functional the step's energy is -1.95 eV, where a negative one is downhill. That doesn't show that the step occurs, and the product may have lower forms.", "series": ["Core levels after a step on several surfaces: SiMe₃(NMe₂) dissociates at its bond to NMe₂, changing the surface"], "slab": "The slab was cut from the bulk crystal, with 4 atomic layers. The lowest 2 are held at the bulk's places. Here its cell has 64 W, 8 O, Si, 5 C, 15 H and N in all, on 1.13 nm², which makes 0.88 of the added species per nm².", "definition": "A binding energy is the energy that takes one electron out of that atom's core shell, with the other electrons relaxed and the nuclei held, as in the main line of an X-ray photoelectron spectrum (XPS). It counts from the Fermi level. For a shift from a gas, the clean face's work function is added. A shift is this line less the other, so that a positive one is a higher binding energy. Its initial-state part is the change in the depth of the shell's Kohn–Sham level without a hole, and its final-state part is the rest, which is negative where the hole is better screened. Satellites, multiplets and vibrations are left out.", "method": "Plane-wave PAW DFT in VASP 6.6.1, in r²SCAN, RPBE and PBEsol, all on that one structure, with a cutoff of 450 eV, real-space projectors, Gaussian smearing of 0.15 eV, a Γ-centred 3×3 mesh, and the Coulomb kernel cut off across the vacuum. The PAW files are W_sv_GW, O, Si_GW, C, H and N_GW. Each energy is the difference of two self-consistent total energies, with and without the hole (ΔSCF). The hole is spherical and has no spin, and the rest of the core is frozen. The runs have no spin. The electron goes to the Fermi level. Our own classical correction, for a charge and its mirror image with the calculated dipole, takes out the repulsion of the hole's periodic images. Charges are Bader's, from critic2, and count the hole's own. They're only a rough guide to a shift, since a hole makes its atom's basin swell, and the border between two atoms of one element moves easily. So a species' gain of Bader electrons overstates what the hole draws from the slab, most of all where its atom is bonded to the surface. A bond here is a distance within about 0.4 Å of the sum of two covalent radii. For H that is 0.3 Å, so a line's fragment may be named without an H that bridges to the surface.", "scale": "The calculation gives only differences, so each functional is made to match one measured line of each element, which no shift depends on: Si 2p3/2 at 107.1 eV in SiH4 gas (our estimate from the 107.3 eV that Ozaki et al., 2016 give for Si 2p, which we take for the doublet's centre); N 1s at 405.52 eV in NH3 gas (as given by Jana and Herbert, 2023); C 1s at 290.84 eV in CH4 gas (as given by Wang and Chong, 2025); W 4f7/2 at 31.4 eV from the Fermi level in tungsten (as given by the X-Ray Data Booklet); O 1s at 539.9 eV in H2O gas (as given by Ozaki et al., 2016).", "known_errors": "Our lab check was on faces of metals, clean and with atoms or small molecules. r²SCAN missed 19 measured shifts of the substrate's own top atoms by 0.07 eV on average, or 20% of their mean size (RPBE by 0.06 eV and PBEsol by 0.06 eV), and by 0.1 at most, and had the right sign in 15 of the 15 of 0.2 eV or more. It missed 34 binding energies by 0.20 eV on average, or 0.05% (RPBE by 0.26 eV and PBEsol by 0.27 eV), and by 0.7 at most. In a change of those from one species or surface to another it missed by 0.29 eV, or 23% of the changes' mean size. That met our own marks. It had no case like this one, with such a species on this sort of substrate, so these values' errors may be larger. On the molecules by which we chose the PAW files, r²SCAN's shifts differed on average from those of all-electron PySCF, whose whole core relaxes, by 0.18 eV for Si (7%; 6 molecules; 0.11 eV in the final-state part alone), 0.04 eV for N (1%; 8 molecules; 0.02 eV in the final-state part alone), 0.05 eV for C (1%; 10 molecules; 0.03 eV in the final-state part alone), 0.07 eV for W (1%; 4 molecules; 0.03 eV in the final-state part alone) and 0.03 eV for O (2%; 8 molecules; 0.05 eV in the final-state part alone). In tests on Al, Cu or Ru, a line moved by 0.02 eV on average and 0.07 at most with the holes twice as far apart, at the same coverage (6 holes, in PBEsol); by 0.01 eV on average and 0.02 at most with a finer k-mesh (6 holes, in PBEsol); by 0.04 eV on average and 0.14 at most with a cutoff of 600 eV and exact projectors (6 holes, in r²SCAN). At the top of a tall species the holes' distance moved one by 0.11 eV. No thicker slab of a metal was tested. No shift of a surface species from a free molecule was checked against measurements, and such a one also has the error of the face's vacuum level. The lines are for this coverage, and include the field of the species in the other cells. In three PBEsol tests outside metals, a quarter of the coverage moved a line by 0.14 to 0.37 eV, or 14 to 27% of the species' change to the vacuum level. A line also depends on its structure: bonds 0.02 Å shorter moved one molecule's Hf 4f by 0.22 eV.", "substrate": {"about": "Its own lines are of a hole in a supercell of 64 atoms of the bulk crystal, at the slab's calculated lattice. The scales' crystals have lattices of their own, so even a pure metal's line can differ a little from the one that sets its scale.", "binding_energy_eV": {"W 4f7/2": {"r²SCAN": 31.39, "RPBE": 31.39, "PBEsol": 31.39}}, "clean_face's_work_function_eV": {"r²SCAN": 5.08, "RPBE": 4.87, "PBEsol": 5.15}, "work_function_with_the_species_in_r²SCAN_eV": 3.88}, "lines": [{"line": "Si 2p3/2", "atom": "Si1", "which_is": "Si in C3H9Si, bonded to 3 C, and to O of the surface", "atoms_like_it_with_itself": 1, "bond_lengths_ang": {"C": [1.86, 1.86, 1.86], "surface O": [1.72]}, "height_over_the_clean_face's_outermost_heavy_atom_ang": 2.0, "binding_energy_eV": {"r²SCAN": 101.18, "RPBE": 101.19, "PBEsol": 101.12}, "shifts": [{"from": "free SiMe3(NMe2)'s Si bonded to N and 3 C", "eV": {"r²SCAN": 0.41, "RPBE": 0.28, "PBEsol": 0.41}, "initial-state_part_in_r²SCAN_eV": 2.06, "final-state_part_in_r²SCAN_eV": -1.65}], "in_r²SCAN": {"bader_charge_without_and_with_the_hole_e": [2.88, 2.17], "species'_gain_of_bader_electrons_with_the_hole": 0.47, "correction_for_the_hole's_images_already_included_eV": -0.1}}, {"line": "N 1s", "atom": "N2", "which_is": "N in C2H6N, bonded to 2 C, and to 2 W of the surface", "atoms_like_it_with_itself": 1, "bond_lengths_ang": {"C": [1.46, 1.48], "surface W": [2.16, 2.23]}, "height_over_the_clean_face's_outermost_heavy_atom_ang": 0.7, "binding_energy_eV": {"r²SCAN": 398.45, "RPBE": 398.54, "PBEsol": 398.69}, "shifts": [{"from": "free SiMe3(NMe2)'s N bonded to 2 C and Si", "eV": {"r²SCAN": -0.2, "RPBE": -0.28, "PBEsol": -0.05}, "initial-state_part_in_r²SCAN_eV": 2.69, "final-state_part_in_r²SCAN_eV": -2.89}], "in_r²SCAN": {"bader_charge_without_and_with_the_hole_e": [-1.22, -1.19], "species'_gain_of_bader_electrons_with_the_hole": 0.56, "correction_for_the_hole's_images_already_included_eV": -0.01}}, {"line": "C 1s", "atom": "C3", "which_is": "C in C2H6N, bonded to 3 H and N", "atoms_like_it_with_itself": 2, "bond_lengths_ang": {"H": [1.09, 1.09, 1.09], "N": [1.48]}, "height_over_the_clean_face's_outermost_heavy_atom_ang": 1.7, "binding_energy_eV": {"r²SCAN": 285.18, "RPBE": 285.21, "PBEsol": 285.16}, "shifts": [{"from": "free SiMe3(NMe2)'s C bonded to 3 H and N", "eV": {"r²SCAN": -0.89, "RPBE": -1.0, "PBEsol": -0.83}, "initial-state_part_in_r²SCAN_eV": 1.46, "final-state_part_in_r²SCAN_eV": -2.35}], "in_r²SCAN": {"bader_charge_without_and_with_the_hole_e": [0.36, -0.76], "species'_gain_of_bader_electrons_with_the_hole": 0.44, "range_of_the_like_atoms'_initial-state_shifts_from_this_one_eV": [0.0, 0.3], "correction_for_the_hole's_images_already_included_eV": -0.05}}, {"line": "C 1s", "atom": "C4", "which_is": "C in C3H9Si, bonded to 3 H and Si", "atoms_like_it_with_itself": 3, "bond_lengths_ang": {"H": [1.09, 1.09, 1.09], "Si": [1.86]}, "height_over_the_clean_face's_outermost_heavy_atom_ang": 2.7, "doubt": "With a hole in every cell the work function is under 2 eV, so the species probably draws too many electrons. In one such test, putting the holes twice as far apart cut those by 30%, and the line by 0.11 eV.", "binding_energy_eV": {"r²SCAN": 284.38, "RPBE": 284.5, "PBEsol": 284.42}, "shifts": [{"from": "free SiMe3(NMe2)'s C bonded to 3 H and Si", "eV": {"r²SCAN": -0.21, "RPBE": -0.28, "PBEsol": -0.18}, "initial-state_part_in_r²SCAN_eV": 1.35, "final-state_part_in_r²SCAN_eV": -1.56}], "in_r²SCAN": {"bader_charge_without_and_with_the_hole_e": [-0.78, -1.41], "species'_gain_of_bader_electrons_with_the_hole": 0.3, "correction_for_the_hole's_images_already_included_eV": -0.18}}, {"line": "W 4f7/2", "atom": "W5", "which_is": "surface W bonded to O and 10 W, and to N of the species", "atoms_like_it_with_itself": 1, "bond_lengths_ang": {"O": [2.08], "W": "2.62 to 3.24", "species N": [2.16]}, "height_over_the_clean_face's_outermost_heavy_atom_ang": -1.0, "binding_energy_eV": {"r²SCAN": 31.67, "RPBE": 31.64, "PBEsol": 31.63}, "shifts": [{"from": "the substrate's own line", "eV": {"r²SCAN": 0.28, "RPBE": 0.24, "PBEsol": 0.24}, "initial-state_part_in_r²SCAN_eV": 0.37, "final-state_part_in_r²SCAN_eV": -0.09}], "in_r²SCAN": {"bader_charge_without_and_with_the_hole_e": [0.68, 0.13], "correction_for_the_hole's_images_already_included_eV": 0.0}}, {"line": "O 1s", "atom": "O6", "which_is": "surface O bonded to 3 W, and to Si of the species", "atoms_like_it_with_itself": 1, "bond_lengths_ang": {"W": [2.11, 2.24, 2.32], "species Si": [1.72]}, "height_over_the_clean_face's_outermost_heavy_atom_ang": 0.3, "binding_energy_eV": {"r²SCAN": 531.73, "RPBE": 531.73, "PBEsol": 531.9}, "in_r²SCAN": {"bader_charge_without_and_with_the_hole_e": [-1.44, -0.92], "correction_for_the_hole's_images_already_included_eV": -0.01}}, {"line": "W 4f7/2", "atom": "W7", "which_is": "surface W bonded to 2 O and 10 W, and to N of the species", "atoms_like_it_with_itself": 1, "bond_lengths_ang": {"O": [2.05, 2.12], "W": "2.62 to 3.23", "species N": [2.23]}, "height_over_the_clean_face's_outermost_heavy_atom_ang": -1.1, "binding_energy_eV": {"r²SCAN": 31.8, "RPBE": 31.78, "PBEsol": 31.77}, "shifts": [{"from": "the substrate's own line", "eV": {"r²SCAN": 0.41, "RPBE": 0.39, "PBEsol": 0.38}, "initial-state_part_in_r²SCAN_eV": 0.48, "final-state_part_in_r²SCAN_eV": -0.07}], "in_r²SCAN": {"bader_charge_without_and_with_the_hole_e": [0.87, 0.31], "correction_for_the_hole's_images_already_included_eV": 0.0}}], "agreement_of_the_functionals": {"shifts_whose_sign_they_agree_on": 5, "shifts_whose_sign_they_disagree_on": 0, "other_shifts_within_0.1_eV_of_zero_in_one_or_more": 1, "their_mean_span": "0.12 eV, or 30% of the shifts' mean size"}, "clean_face's_top_atoms'_binding_energies_in_r²SCAN_eV": ["O bonded to 3 W, 0.0 Å deep: 530.49", "W bonded to 2 O and 10 W, 1.1 Å deep: 31.77", "W bonded to O and 10 W, 1.2 Å deep: 31.50", "W bonded to 14 W, 3.4 Å deep: 31.40"], "structure": {"about": "In Å, with z along the outward normal. The atoms with lines are numbered, and the rest of the species and the slab's nearest atoms follow.", "cell_ang": [[10.951, 0.0, 0.0], [-3.65, 10.325, 0.0], [0.0, 0.0, 22.0]], "atoms": ["Si1 0.00 0.00 0.00", "N2 -4.04 2.01 -1.27", "C3 -3.98 0.95 -0.25", "C4 -0.27 1.68 0.74", "W5 -2.77 1.84 -3.02", "O6 -0.29 0.12 -1.69", "W7 -5.39 1.80 -3.03", "H -1.26 2.09 0.56", "H -0.11 1.62 1.83", "H 0.46 2.39 0.34", "C -1.15 -1.31 0.66", "H -0.82 -2.29 0.33", "H -2.18 -1.17 0.34", "H -1.13 -1.29 1.75", "C 1.77 -0.47 0.33", "H 2.04 -1.45 -0.08", "H 1.90 -0.51 1.41", "H 2.48 0.27 -0.06", "C -4.10 3.26 -0.50", "H -3.81 -0.03 -0.70", "H -4.92 0.91 0.31", "H -3.16 1.15 0.45", "H -4.43 4.12 -1.11", "H -3.13 3.50 -0.05", "H -4.87 3.19 0.28", "O -6.84 2.75 -1.93", "O -1.28 2.77 -1.90", "W 0.98 -0.77 -3.12", "O -5.95 0.06 -1.96", "W -3.70 4.53 -3.19", "W 0.05 1.81 -3.11", "W -1.90 -0.65 -3.18", "W -4.51 -0.81 -3.13", "O -3.17 7.89 -1.97", "O -2.21 5.34 -1.98", "W -6.33 4.38 -3.12", "W -4.51 3.11 -5.33", "W -3.62 0.55 -5.35", "W -6.35 0.54 -5.33", "W -1.77 3.13 -5.31", "W -8.25 1.92 -3.15", "O -5.00 -2.45 -1.97", "W -7.36 -0.66 -3.19", "W -0.84 4.37 -3.12", "W -7.25 3.11 -5.32", "W -0.88 0.56 -5.31", "W -4.60 7.06 -3.16", "W 1.90 -3.35 -3.12"]}, "run_times": ["the ground state of a slab in VASP, in PBEsol and then RPBE and then r²SCAN (94 atoms): 6,120 s on 16 vCPUs (AMD EPYC).", "a core hole of a slab in VASP, in PBEsol and then RPBE and then r²SCAN, 7 runs (94 atoms): 4,221 to 7,211 s each on 16 vCPUs (AMD EPYC, Intel Xeon)."]}